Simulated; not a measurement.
{"formula": "BaRu2Al9", "space_group": "P6/mmm", "property": "a calculation that gave no result", "of": {"calculation": "a search for hops in a learned potential", "settings": {"ion": "Al", "by": "vacancy"}}, "method": {"name": "a search for hops in a learned potential, for the crystal as relaxed in r²SCAN", "program": "UPET 0.3.1, and the DFT code"}, "structure": {"cell": {"a": 8.163, "c": 4.018}, "sites": [["Ba", "1a", 0, 0, 0], ["Ru", "2c", "1/3", "2/3", 0], ["Al", "3f", 0.5, 0, 0], ["Al", "6m", 0.2144, 0.4288, 0.5]], "relaxed_in": "r²SCAN", "starting_structure": "a calculated one from the Alexandria database"}, "ground_state": {"method": "r²SCAN", "program": "dft", "energy_above_hull_meV_per_atom": 36, "magnetic_order": "none"}, "notes_on_the_results": {"notes": ["No barrier is given for Al by vacancies, since the lowest path that was found between Al's own sites needs a hop of 3.03 Å, while Ru's lie 2.36 Å from them, so that a cycle of jumps through those, which isn't tried, may be lower. So DFT had no sound path to calculate. The search ran in the learned potential PET-MAD, in a supercell of 72 atoms that repeats every 11.5 Å, with the crystal's lattice held. The vacancy and its saddles were then relaxed again in a cell of 288 atoms (18.2 Å), whose energies are given. The vacancy is lowest at Al2. It is 0.38 eV higher at Al1. Energies are counted from the vacancy's lowest form. The vacancy's lowest hops are one from Al2 to Al2, of 2.91 Å along a, with its saddle at 0.53 eV; one from Al2 to Al2, of 3.03 Å along ⟨1 −1 0⟩, at 0.85 eV (1.06 in the smaller cell); one from Al2 to Al1, of 2.91 Å, at 0.94 eV. Of 7 candidate hops, 3 were followed to a saddle. As the potential relaxes them, without DFT, the hops that it followed to a saddle cross the crystal in the ab plane at 0.85 eV, which fails a check and may be far off. That figure doesn't count as a value. Every barrier, place, length and energy here, but the perfect crystal's, comes from structures that the learned potential relaxed and DFT didn't. Within one search, any second potential only recalculates the energies, with no atom moved, and its figures aren't given here."]}, "run_times": {"this_calculation": ["The learned potential PET-MAD, relaxations and nudged elastic bands for a vacancy's hops, then single points of the smaller cell in PET-OMat (71 atoms, at least 3 paths, minima and saddles relaxed again with 287 atoms): 11 min on 16 vCPUs (AMD EPYC)."]}}